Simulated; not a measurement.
{"formula": "Ba3Zn2As2P2", "space_group": "C2/m", "property": "band gap", "method": {"name": "HSE06, without phonons or spin–orbit coupling", "program": "dft", "known_error": "In our tests HSE06 closed several narrow gaps, of up to 0.3 eV, and an optical one of 0.75 eV. A zero can also be false where the real crystal has a lower symmetry."}, "caution": "The crystal's structure or ground state is in some doubt; see the notes after the results.", "values": {"band_gap_eV": 0.0}, "structure": {"cell": {"a": 16.583, "b": 4.376, "c": 7.183, "beta": 113.22}, "sites": [["Ba", "2a", 0, 0, 0], ["Ba", "4i", 0.1473, 0, 0.5812], ["Zn", "4i", 0.3264, 0, 0.0355], ["As", "4i", 0.4881, 0, 0.3199], ["P", "4i", 0.2063, 0, 0.1562]], "relaxed_in": "r²SCAN+rVV10", "starting_structure": "a calculated one, made by putting other elements into a structure from the Materials Project or the Crystallography Open Database and relaxing it with the learned potential PET-OMat"}, "ground_state": {"method": "r²SCAN+rVV10", "program": "dft", "energy_above_hull_meV_per_atom": 27, "band_gap_eV": 0.0, "magnetic_order": "none"}, "notes_on_the_results": {"notes": ["The valence and conduction bands overlap, by at least 0.09 eV.", "The remaining notes are on the crystal's structure and ground state.", "The ground state's bands, in r²SCAN+rVV10, touch or overlap only slightly, and that functional can close a real gap."]}, "run_times": {"this_property": ["HSE06 single point with band energies (9 atoms, 72 k-points, bands at 7 k-points): 22 s on 16 vCPUs (AMD EPYC)."]}}